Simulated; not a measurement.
{"material": "amorphous Ge₄₂As₇Te₂₉Se₂₂", "nominal_atomic_percent": {"As": 7.0, "Ge": 42.0, "Se": 22.0, "Te": 29.0}, "how_its_cells_were_made": "A learned potential (a NEP) cooled 6 melts of about 100 atoms (starting temperature 1200 K) at 0.7 K/ps, under 0.3 GPa, and another, PET-MAD, annealed them. VASP, in r²SCAN+rVV10 without spin, then relaxed each glass's atoms and volume at 0 K. The melts were cooled under a load, which was chosen to bring six trial glasses near their measured densities. So fast a quench leaves more disorder than a real glass has, and the composition may really crystallise or unmix.", "cell": "Number 1 of 6. One cell's values scatter about the glass's.", "atoms_in_the_cell": {"As": 6, "Ge": 42, "Se": 22, "Te": 29}, "structure": {"method": "A learned potential's quench, last relaxed in r²SCAN+rVV10 by our DFT code.", "cubic_cell_side_angstrom": 14.317, "positions_angstrom": {"As": [[2.31, 3.42, 1.03], [3.71, 13.38, 10.91], [1.2, 13.26, 10.98], [7.23, 8.62, 13.75], [0.21, 2.9, 9.52], [5.54, 2.38, 10.64]], "Ge": [[8.9, 0.2, 6.65], [4.36, 6.42, 2.38], [12.54, 4.83, 2.39], [12.18, 9.63, 14.17], [0.69, 1.94, 2.33], [8.61, 10.25, 0.72], [7.78, 11.19, 7.51], [1.56, 0.64, 6.01], [12.28, 8.61, 10.34], [1.17, 0.67, 9.16], [10.01, 3.1, 12.33], [13.39, 6.05, 7.51], [12.33, 8.29, 2.02], [4.73, 10.13, 5.57], [1.67, 8.43, 0.86], [6.81, 3.39, 7.01], [10.34, 0.36, 3.39], [11.8, 0.73, 13.92], [0.06, 11.09, 5.58], [5.06, 9.14, 0.5], [11.86, 5.48, 4.71], [2.9, 7.72, 7.95], [0.17, 9.66, 10.77], [8.25, 3.27, 4.98], [5.42, 13.57, 6.1], [3.9, 4.07, 9.61], [1.73, 12.88, 4.64], [4.18, 1.12, 12.22], [6.49, 6.6, 9.01], [2.19, 2.3, 13.15], [12.86, 12.71, 2.11], [5.59, 7.93, 6.97], [0.56, 5.22, 1.38], [8.74, 6.39, 2.02], [9.74, 7.84, 7.74], [6.56, 12.65, 13.4], [4.5, 11.67, 12.49], [7.06, 9.68, 11.53], [9.66, 0.17, 10.31], [4.5, 4.16, 6.26], [6.12, 4.16, 12.19], [12.72, 1.94, 10.9]], "Se": [[7.29, 1.21, 8.06], [8.15, 8.05, 10.07], [7.11, 11.98, 1.35], [5.63, 6.16, 5.25], [12.38, 3.17, 12.98], [11.98, 13.16, 4.37], [10.82, 5.54, 0.91], [5.36, 8.71, 2.8], [0.54, 0.68, 13.19], [9.34, 1.22, 13.5], [13.93, 0.26, 7.38], [10.55, 2.64, 9.96], [8.02, 8.98, 6.3], [4.75, 9.77, 11.04], [5.02, 6.02, 10.95], [10.21, 1.88, 5.47], [3.17, 0.92, 7.82], [12.41, 4.08, 6.54], [3.52, 10.99, 0.24], [3.74, 7.23, 14.21], [7.99, 4.74, 8.61], [5.2, 11.52, 7.63]], "Te": [[12.31, 6.07, 9.87], [4.21, 12.32, 3.94], [11.27, 9.97, 8.41], [8.57, 5.2, 12.46], [9.65, 8.94, 2.78], [5.19, 3.99, 0.26], [4.41, 2.6, 4.04], [1.86, 7.77, 10.46], [7.13, 2.18, 3.01], [1.62, 6.74, 3.23], [0.11, 10.64, 13.22], [12.29, 7.84, 5.83], [0.67, 11.45, 8.99], [1.28, 13.71, 2.16], [5.81, 0.7, 14.19], [1.6, 5.48, 7.23], [2.14, 9.29, 5.83], [14.03, 10.37, 2.86], [1.64, 4.18, 11.34], [12.29, 2.18, 2.26], [10.73, 8.41, 12.41], [12.14, 13.75, 11.31], [9.21, 5.73, 4.67], [10.69, 11.81, 0.29], [10.67, 13.43, 8.07], [8.15, 12.07, 11.39], [7.89, 12.69, 5.06], [1.3, 2.9, 4.71], [14.28, 6.82, 13.78]]}}, "density": {"method": "The volume that VASP's r²SCAN+rVV10 gave after the learned potential's quench.", "known_error": "It was about 4% under the measured density in 32 chalcogenide glasses and films.", "g_per_cm3": 5.06}, "thermal_conductivity": {"method": "Calculated by the harmonic theory of Allen and Feldman, in r²SCAN+rVV10 without spin, by our plane-wave PAW DFT code. That relaxed the cell's atoms again at its volume, to 0.003 eV/Å, and found its force constants by perturbation theory, at 300 eV and Γ. They were interpolated to 4×4×4 wavevectors, with the long-ranged forces of the Born charges. A mode's diffusivity sums its couplings to the others by the heat flux, and we gave that sum's delta function a Gaussian's standard deviation of 0.37 meV, which is four spacings of the lower half of the modes. The modes have Bose–Einstein statistics, and the structure is frozen at every temperature. Anharmonicity, the long free paths of sound waves, any electrons' heat and a film's interfaces are left out.", "known_error": "It usually reads low, and it failed its check on changes. For about 35 chalcogenide glasses and films at room temperature, it gave a median of about 0.75 of the measured value, and 0.6 to 1.15 for eight in ten. Most bulk selenides read about 0.7, as did Ge₂Sb₂Te₅, the best-measured film, while one laboratory's films and two Te-rich glasses mostly read high. It followed the changes among bulk Ge–Ga–Se glasses, but among like tellurides it did worse than assuming none. Other temperatures are unchecked, and many such glasses soften or crystallise below 600 K.", "at_300_k_w_per_m_k": 0.161, "along_x_y_and_z_at_300_k_w_per_m_k": [0.175, 0.158, 0.15], "by_temperature_w_per_m_k": {"100 K": 0.148, "150 K": 0.156, "200 K": 0.159, "250 K": 0.16, "300 K": 0.161, "400 K": 0.162, "500 K": 0.162, "600 K": 0.162}}, "dielectric_response": {"method": "Perturbation theory in r²SCAN+rVV10 by our DFT code, on one shifted k-point, with the ions' part from the harmonic modes at Γ. One soft mode can dominate that part in a cell.", "known_error": "These weren't checked against measurements, and defect levels in a quenched cell's gap can inflate them. In 99 chalcogenide cells the electronic constant was a median 6% above that of a method in VASP, and the static one 9%. In this cell, the program warned that the k-points may be too few for this response.", "electronic_dielectric_constant": 14.1, "static_dielectric_constant": 28.6, "mean_born_charges_e": {"As": 0.03, "Ge": 2.05, "Se": -1.98, "Te": -1.47}}, "run_times": ["r²SCAN+rVV10 relaxation, perturbation theory with a field and Allen–Feldman sums in our DFT code (99 atoms): 1,116 s on 16 vCPUs (AMD EPYC)."]}